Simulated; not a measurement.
{"formula": "ZnTiN2", "space_group": "P3m1", "property": "elastic stiffness", "method": {"name": "r²SCAN, from the stresses under small strains with the atoms relaxed, at 0 K", "program": "dft", "known_error": "In our tests of r²SCAN on semiconductors and insulators without moments, the bulk modulus was typically 6% from the measured one (167 crystals), and the shear modulus 4%, mostly too high (57)."}, "notes": ["The remaining notes are on the crystal's structure and ground state.", "The gap in r²SCAN is typically 20 to 30% too narrow, by our tests."], "caution": "Some of these results are doubtful; see the notes after them.", "structure": {"cell": {"a": 3.065, "c": 5.201}, "sites": [["Zn", "1a", 0, 0, 0], ["Ti", "1b", "1/3", "2/3", 0.4513], ["N", "1a", 0, 0, 0.6289], ["N", "1c", "2/3", "1/3", 0.205]], "relaxed_in": "r²SCAN", "starting_structure": "a calculated one from the Alexandria database"}, "values": {"bulk_modulus_GPa": null, "shear_modulus_GPa": null, "young_modulus_GPa": null, "poisson_ratio": null, "elastically_stable": null, "elastic_constants_GPa": null, "density_g_per_cm3": 5.54}, "ground_state": {"method": "r²SCAN", "program": "dft", "energy_above_hull_meV_per_atom": 44, "magnetic_order": "none"}, "notes_on_the_results": {"notes": ["Two cells with opposite strains lie on average 0.05 meV per atom lower than they would if their stress were linear in the strain, so the stresses give no reliable elastic constants. That happens where the structure is a shallow saddle at 0 K, so that a small strain of either sign tips its atoms off their places.", "A linear fit to the stresses all the same gives, in GPa, C₁₁ = 255, C₁₂ = 244, C₁₃ = 103, C₃₃ = 433, C₄₄ = 45.4, C₁₄ = −29.6 (atoms relaxed under strains of about 1%, x along a and y in the plane of a and b). By those the crystal would be mechanically unstable, but such a fit can't show that it is. These numbers may be far off, and don't count as results.", "The remaining notes are on the crystal's structure and ground state.", "The crystal lies 44 meV per atom above another structure of this formula, one from the Materials Project in space group Pna2_1."]}, "run_times": {"this_property": ["r²SCAN relaxation in a fixed cell for the elastic constants, 5 runs (4 atoms, 450 k-points): from 6 s (1 step) to 22 s (7 steps) on 4 vCPUs (AMD EPYC), summing to 90 s."]}}